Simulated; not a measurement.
{"formula": "HfAl3", "space_group": "I4/mmm", "property": "orbital make-up of the electronic states", "method": {"name": "r²SCAN, with Löwdin's projections of the states", "program": "our DFT code", "known_error": "In our tests on 61 crystals, our DFT code and VASP agreed within 0.05 eV on a centre and 1 point on a share nine times in ten, but another choice of orbitals often changes a share by 10 to 60% of itself, and typically moves a centre by 0.1 eV, or by 0.3 for an early metal's d and 0.7 for a metal's p."}, "notes": ["Our DFT code projects the states on free atoms' orbitals, made orthogonal by Löwdin's method, and our own script averages over energy, so counts and shares are approximate.", "A shell's centre is the mean energy of the middle 80% of its filled states, over all its element's atoms, and its marks are the means around their 10% and 90% points. Its count includes its share of the bonds, so a formally empty shell has one too.", "Energies are from the Fermi level, and states are counted down to −17 eV. A shell may have gaps between its marks, so its centre is a mean and needn't be a level. Weight in a distant band can pull a mark far out, and the centre too.", "Densities of states are of both spins, and are converged to about 5%, except beside narrow peaks and in dips. Those at the Fermi level are averaged over about 0.1 eV, so beside a steep edge they take in its tail.", "The rest of the states lies in shells that aren't named, such as most elements' outer s, or in no orbital, as between the atoms. Most metals' empty p shells aren't projected on, so their neighbours' counts and shares take in part of that weight.", "These states are calculated without spin–orbit coupling, which would split Hf 5d."], "caution": "The crystal's structure or ground state is in some doubt; see the notes after the results.", "values": {"filled_shells": {"Hf 5d": {"electrons_per_atom": 3.5, "centre_eV": -2.05, "lower_mark_eV": -5.5, "upper_mark_eV": -0.4}, "Al 3p": {"electrons_per_atom": 2.1, "centre_eV": -3.4, "lower_mark_eV": -7.5, "upper_mark_eV": -0.8}}, "states_at_the_fermi_level_per_eV_per_atom": 0.29, "mean_states_per_eV_per_atom_in_ranges_from_the_fermi_level": {"−1.5 to 0 eV": 0.58, "−0.3 to 0 eV": 0.34, "0 to 0.3 eV": 0.26, "0 to 1.5 eV": 0.23}, "shares_at_the_fermi_level_percent": {"Hf 5d": 58, "Al 3p": 33, "the rest": 8}, "states_at_the_fermi_level_per_eV_per_atom_of_its_element": {"Hf 5d": 0.67, "Al 3p": 0.13}}, "structure": {"cell": {"a": 3.921, "c": 8.858}, "sites": [["Hf", "2a", 0, 0, 0], ["Al", "2b", 0, 0, 0.5], ["Al", "4d", 0, 0.5, 0.25]], "relaxed_in": "r²SCAN", "starting_structure": "a calculated one from the Materials Project"}, "ground_state": {"method": "r²SCAN", "program": "our DFT code", "energy_above_hull_meV_per_atom": 14, "magnetic_order": "none"}, "notes_on_the_results": {"notes": ["Within 1.5 eV of the Fermi level the density of states, per eV and atom and averaged over about 0.1 eV, is highest (0.85) at −1.35 eV. It stays above half of that from −2.28 to −0.33 eV, which reaches beyond those 1.5 eV. Within 1.5 eV of the Fermi level it is lowest (0.19) at +0.60 eV.", "The remaining notes are on the crystal's structure and ground state.", "The crystal lies 14 meV per atom above another structure of this formula, one from the Materials Project in space group I4/mmm too but with its atoms arranged differently."]}, "run_times": {"this_property": ["Our DFT code, r²SCAN single point with density of states (4 atoms, 10×10×10 k-mesh, 18×18×18 k-mesh for the density of states): 15 s on 4 vCPUs (AMD EPYC)."]}}